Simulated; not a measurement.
{"formula": "V2Cr4Ge3C3", "space_group": "C2/c", "property": "Bader charges", "method": {"name": "r²SCAN, with Bader's analysis of the density", "program": "our DFT code", "known_error": "In our tests on over 100 crystals, our DFT code's and VASP's mean charges of an element differed by 0.01 e in the median, and by about 0.3 e at most, in perchlorates, where our DFT code's match a calculation with all the electrons."}, "notes": ["A Bader charge is not an oxidation state: in a salt it's usually smaller, and in an alloy it also counts how the atoms share the space.", "Our own script averages the atoms' charges, and gives any maximum of the density on a bond between two like atoms of a non-metal or metalloid to those atoms.", "Electrons between the atoms, as in an electride, count as an atom's unless the density has a maximum there.", "The remaining notes are on the crystal's structure and ground state.", "r²SCAN puts the magnetic metals Cr, Fe and Co too low in energy beside many of their compounds, so one that has been made can seem unstable, most of all where that element is among its competing phases.", "r²SCAN can give a metal moments that are too large, or that the real one lacks, and can choose the wrong order."], "caution": "The crystal's structure or ground state is in some doubt; see the notes after the results.", "structure": {"cell": {"a": 8.931, "b": 5.167, "c": 12.318, "beta": 104.05}, "sites": [["V", "8f", 0.0527, 0.0837, 0.9081], ["Cr", "8f", 0.1123, 0.4167, 0.0873], ["Cr", "8f", 0.2207, 0.4163, 0.4129], ["Ge", "4e", 0, 0.5715, 0.25], ["Ge", "8f", 0.1727, 0.0893, 0.25], ["C", "4c", 0.25, 0.25, 0], ["C", "8f", 0.0826, 0.2476, 0.5]], "relaxed_in": "r²SCAN", "starting_structure": "a calculated one from the Open Quantum Materials Database"}, "values": {"mean_charges_e": {"V": 1.32, "Cr": 1.03, "Ge": -0.64, "C": -1.62}, "mean_basin_volumes_Å3": {"V": 8.9, "Cr": 9.2, "Ge": 17.5, "C": 10.3}}, "ground_state": {"method": "r²SCAN", "program": "our DFT code", "energy_above_hull_meV_per_atom": 29, "magnetic_order": "antiferromagnetic", "kind_of_order_is_decided_in_this_method": false}, "notes_on_the_results": {"notes": ["The remaining notes are on the crystal's structure and ground state.", "The magnetic order is undecided, since the lowest states are too close to rank with confidence.", "Against the structure on which the magnetic orders were first compared, the lowest one's relaxation strains the crystal by up to 3.1% and shifts atoms by up to 0.05 Å."]}, "run_times": {"this_property": ["Our DFT code, r²SCAN single point with Bader charges (24 atoms, 300 k-points, spin-polarised): 4.7 min on 16 vCPUs (AMD EPYC)."]}}